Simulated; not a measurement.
{"fragment": "CH3", "formula": "CH3", "covered_by": "CO*, 6 in the cell, or 6.6 a nm²", "face": "CoAl(110)", "about": "Part of a network of reactions for the thermal atomic layer deposition of CoAl on itself. The slab was cut from the crystal at rev-vdW-DF2's lattice (a = 2.839 Å), and is 6.2 Å thick, with its lowest 50% of atoms held and Al and Co outermost. It's the face that NiAl and RhAl have lowest in rev-vdW-DF2, and its surface energy is 5% above that of CoAl's own lowest, (210), at the middle of the film's range of chemical potentials. In rev-vdW-DF2's tests of this slab with Cl, CO and an adatom, a finer k-mesh than the energies' moved an energy of adsorption by up to 0.02 eV (0.8%), a wider cell (where the site was the same) by 0.006 eV (0.3%), and more held layers by 0.04 eV (1.9%), where the percentages are of those energies' mean size. The clean slab has no moment in rev-vdW-DF2, but r²SCAN+rVV10 has a magnetic state that is 41 meV an atom lower, which isn't used.", "method": "Plane-wave PAW DFT in our DFT code. rev-vdW-DF2 made the structures and vibrations, from starts that learned potentials proposed, and r²SCAN+rVV10, optB88-vdW and RPBE are single points on those structures. optB88-vdW is close kin to rev-vdW-DF2, so their agreement shows little. RPBE has no dispersion, so it binds large fragments too weakly, to the slab and to each other. A star marks what is adsorbed. Energies are electronic, with no zero-point energy unless they say so. PET-MAD ran with D3 dispersion. The slab is Al32Co32, with its lowest 32 atoms held, in a cell of 0.91 nm² by 22.5 Å, with a dipole correction. Its k-mesh is 2×2 shifted for structures and 3×3 shifted for energies, which are extrapolated from a Gaussian smearing of 0.2 eV. Each energy had a search for lower electronic states. rev-vdW-DF2's also tested for a magnet, and the other methods have spin only where it found one. In a bond or a structure the slab's atoms are marked (s) and the layer's (l), and z is from the slab's highest atom under the layer alone. Atoms count as bonded within 1.22 times the sum of their covalent radii plus 0.1 Å, and hollows of different stacking aren't told apart. Wavenumbers are with the slab held still, so by the reduced mass the stretch of a bond to one of its atoms is too low, by up to about half where that atom is much the lighter. The layer is held still too, so the stretch of a heavy atom's bond to one of its light atoms can be several times too low. The layer's copies are spectators, and whatever the equation names is added to them. Every structure has that same count, which stay whole on the slab but are arranged anew, and its energy is taken against the layer alone, as its own search arranged it, which needn't be the lowest way. What is added can squeeze the spectators into the rest of a small cell, which can cost more than on a wide face at this coverage. Only a metal atom that is added, bare or in a complex, may bond to spectators, and not if one of its ligands is their like. Any other bond to one counts as another species, and so as another step. Whether such a layer would form, or last at a process's temperature, isn't tested here.", "the_layer_alone_in_rev-vdW-DF2": {"copies_by_their_bonds": {"C to 1 Co": 6}}, "known_errors": ["Against 9 binding energies of H, O and small molecules on Ru, Rh and Ir, derived from measurements, the mean absolute error was 0.33 eV (29% of the mean size) in rev-vdW-DF2, 0.49 (43%) in r²SCAN+rVV10, 0.33 (29%) in optB88-vdW and 0.29 (25%) in RPBE. In rev-vdW-DF2, all of them were too strong. RPBE's error is mostly that of NH₃ and two alkanes, which it binds too weakly or not at all. In rev-vdW-DF2, 7 differences between them of over 0.2 eV (0.61 on average) were 25% off, and 100% had the right sign. So rev-vdW-DF2 missed our pass mark (0.2 eV and 25%, with differences under 50% off and 85% right in sign). Trends between faces are barely tested. No measured case had a halogen, a precursor or a large ligand, or was on Mo or a compound.", "That check is of clean faces. Among spectators only two values were checked, water's binding among O on Ru and CO's barrier to burning among O on Rh (with 0.44 of a layer, against the measured 0.5), and the mean absolute error was 0.18 eV (20% of the mean size) in rev-vdW-DF2, 0.33 (37%) in r²SCAN+rVV10, 0.18 (21%) in optB88-vdW and 0.27 (30%) in RPBE. These are too few for a pass.", "A lower arrangement may exist. A fragment that is no step's reactant has seldom had such a start.", "Of 161 random states and tops on covered faces, a search twice as long from another seed found one lower by over 0.1 eV for 29 (18%), by 1.12 eV at most, and only a higher one for 25. It found one for 1 of the 2 that had none.", "In 14 random cases with no spin in the narrower cells, VASP's r²SCAN+rVV10 gave the saddles' heights over their two ends within 0.008 eV of this program's on average (1.0% of their mean size), and 0.04 eV at worst."], "search": "The learned potential PET-MAD relaxed 72 starts, and then 32 changes to the lowest. Some were set aside, as it bonded to a spectator (7 starts). Another learned potential relaxed the lowest again. DFT relaxed 5 of the proposed structures.", "reaction": "CH3(g) → CH3*", "its_energy_eV": {"covered": {"rev-vdW-DF2": -1.96, "r²SCAN+rVV10": -2.05, "optB88-vdW": -1.87, "RPBE": -1.14, "range": "0.91 eV, 52% of their mean size (0.18 eV without RPBE)", "signs": "agree"}, "clean": {"rev-vdW-DF2": -2.3, "r²SCAN+rVV10": -2.32, "optB88-vdW": -2.18, "RPBE": -1.69}}, "rise_from_the_clean_face_eV": {"rev-vdW-DF2": 0.34, "r²SCAN+rVV10": 0.27, "optB88-vdW": 0.3, "RPBE": 0.56, "range": "0.29 eV, 79% of their mean size (0.07 eV without RPBE)", "signs": "agree"}, "in_rev-vdW-DF2": {"bonded": "C to 1 Al and 2 Co", "bonded_on_the_clean_face": "C to 1 Al and 2 Co", "bonds_to_the_slab_Å": {"C1–Al(s)": [2.15], "C1–Co(s)": [2.22, 2.22]}, "own_bonds_Å": {"C1–H2": 1.12, "C1–H3": 1.11, "C1–H4": 1.12}, "bader_charge_e": -0.56, "bader_charges_e": {"C1": -0.67, "H2": 0.04, "H3": 0.04, "H4": 0.04}, "work_function_eV": {"the_layer_alone": 5.87, "with_it": 5.62}, "wavenumbers_cm-1": "204 256 347 384 495 563 1181 1320 1342 2770 2802 2891", "to_the_nearest_spectators_Å": ["H3–C(l) 2.95", "H3–C(l) 2.98", "H2–C(l) 3.16"], "structure_Å": "C1 0.00 0.00 1.58; H2 0.98 0.40 1.94; H3 -0.77 0.54 2.17; H4 -0.03 -1.05 1.95; Al(s) -1.17 0.82 -0.03; Co(s) -0.24 -1.45 -0.09; Co(s) 1.29 0.70 -0.09; C(l) -2.02 3.17 1.71; C(l) -3.69 0.86 1.71; C(l) 2.82 2.96 1.73"}, "run_times": ["a search for a fragment's layers with the learned potential PET-MAD (92 atoms): 2,304 s on 16 vCPUs (AMD EPYC).", "anneals by molecular dynamics, and relaxations with a learned potential, and not DFT (76 atoms): 90 s on one shared H100.", "relaxations with a learned potential, and not DFT, 2 runs (76 to 80 atoms): 1 to 2 s each on one shared H100.", "rev-vdW-DF2 relaxation of a slab in our DFT code, 9 runs (76 to 80 atoms): 43 to 153 s each on 16 vCPUs (AMD EPYC, Intel Xeon).", "rev-vdW-DF2 single point on a slab in our DFT code, with a search for lower electronic states, 4 runs (76 to 80 atoms): 33 to 385 s each on 16 vCPUs (AMD EPYC).", "a search for a fragment's poses with the learned potential PET-MAD (68 atoms): 111 s on 16 vCPUs (AMD EPYC).", "a search for a fragment's poses among spectators with the learned potential PET-MAD (80 atoms): 204 s on 16 vCPUs (AMD EPYC).", "r²SCAN+rVV10 single point on a slab in our DFT code, with a search for lower electronic states, 2 runs (76 to 80 atoms): 87 to 97 s each on 16 vCPUs (AMD EPYC).", "optB88-vdW single point on a slab in our DFT code, with a search for lower electronic states, 2 runs (76 to 80 atoms): 46 to 126 s each on 16 vCPUs (AMD EPYC, Intel Xeon).", "RPBE single point on a slab in our DFT code, with a search for lower electronic states, 2 runs (76 to 80 atoms): 17 to 26 s each on 16 vCPUs (AMD EPYC).", "rev-vdW-DF2 force constants of an adsorbate by finite differences in our DFT code (80 atoms): 527 s on 16 vCPUs (Intel Xeon)."]}